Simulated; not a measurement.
{"formula": "NaLa6OsI12", "space_group": "R-3", "property": "orbital make-up of the electronic states", "method": {"name": "r²SCAN+rVV10, with Löwdin's projections of the states", "program": "our DFT code", "known_error": "In our tests on 61 crystals, our DFT code and VASP agreed within 0.05 eV on a centre and 1 point on a share nine times in ten, but another choice of orbitals often changes a share by 10 to 60% of itself, and typically moves a centre by 0.1 eV, or by 0.3 for an early metal's d and 0.7 for a metal's p."}, "notes": ["Our DFT code projects the states on free atoms' orbitals, made orthogonal by Löwdin's method, and our own script averages over energy, so counts and shares are approximate.", "A shell's centre is the mean energy of the middle 80% of its filled states, over all its element's atoms, and its marks are the means around their 10% and 90% points. Its count includes its share of the bonds, so a formally empty shell has one too.", "Energies are from the valence-band top, and states are counted down to −12 eV, or −17 for La 5d and I 5p. A shell may have gaps between its marks, so its centre is a mean and needn't be a level. Weight in a distant band can pull a mark far out, and the centre too.", "The shares of the highest filled and the lowest empty state are means over any states that are degenerate with them. Those within 0.3 eV can differ, since a flatter band nearby can outweigh that state.", "The rest of the states lies in shells that aren't named, such as most elements' outer s, or in no orbital, as between the atoms. Most metals' empty p shells aren't projected on, so their neighbours' counts and shares take in part of that weight.", "The d shell of La is wide enough to take in part of the neighbours' states, so its weight in the filled states can be too high.", "The f shell of La is empty in the free atom, so its count is mixed in from other states, and its weight in the filled states depends much on the projection.", "r²SCAN puts the empty f levels of La too low, so their share of the lowest empty states can be too high.", "These states are calculated without spin–orbit coupling, which would split I 5p and Os 5d.", "The remaining notes are on the crystal's structure and ground state.", "With spin–orbit coupling a gap in r²SCAN+rVV10 is usually too narrow, so it needn't be nearer the real one than the gap without.", "r²SCAN+rVV10 can choose the wrong magnetic order, or give one to a crystal that really has none."], "caution": "The crystal's structure or ground state is in some doubt; see the notes after the results.", "structure": {"cell": {"a": 16.133, "c": 11}, "sites": [["Na", "3a", 0, 0, 0], ["La", "18f", 0.0455, 0.1621, 0.3481], ["Os", "3b", 0, 0, 0.5], ["I", "18f", 0.0196, 0.5883, 0.1653], ["I", "18f", 0.0515, 0.1829, 0.8368]], "relaxed_in": "r²SCAN+rVV10", "starting_structure": "a measured one from the Crystallography Open Database"}, "values": {"filled_shells": {"La 5d": {"electrons_per_atom": 1.9, "centre_eV": null, "lower_mark_eV": null, "upper_mark_eV": 0.0}, "La 4f": {"electrons_per_atom": 0.2, "centre_eV": -2.17, "lower_mark_eV": -3.5, "upper_mark_eV": -0.4}, "Os 5d": {"electrons_per_atom": 6.9, "centre_eV": -1.8, "lower_mark_eV": -2.3, "upper_mark_eV": -1.5}, "I 5p": {"electrons_per_atom": 5.3, "centre_eV": -3.31, "lower_mark_eV": -4.2, "upper_mark_eV": -2.5}}, "shares_within_0.3_eV_of_the_valence_band_top_percent": {"La 5d": 70, "I 5p": 8, "La 4f": 5, "the rest": 17}, "shares_within_0.3_eV_of_the_conduction_band_bottom_percent": {"La 5d": 74, "I 5p": 6, "La 4f": 6, "the rest": 14}, "shares_of_the_highest_filled_state_percent": {"La 5d": 70, "I 5p": 8, "La 4f": 5, "the rest": 16}, "shares_of_the_lowest_empty_state_percent": {"La 5d": 75, "La 4f": 6, "I 5p": 5, "Os 5d": 1, "the rest": 14}}, "ground_state": {"method": "r²SCAN+rVV10", "program": "our DFT code", "energy_above_hull_meV_per_atom": 0, "magnetic_order": "antiferromagnetic"}, "notes_on_the_results": {"notes": ["Part of La 5d lies far down, among the s bands, which pull its lower mark down to −7.8 eV, and can pull its centre too, which comes out at −2.80 eV, so neither is given as a value.", "The remaining notes are on the crystal's structure and ground state.", "The ground state's band edges weren't searched for again with spin–orbit coupling, so its gap with that may be too wide.", "Where a spin is spread over several atoms, as here, the gap in r²SCAN+rVV10 was typically about half of HSE06's in our tests."]}, "run_times": {"this_property": ["Our DFT code, r²SCAN+rVV10 single point with density of states (40 atoms, 3×3×3 k-mesh, 5×5×5 k-mesh for the density of states, spin-polarised): 9.4 min on 16 vCPUs (AMD EPYC)."]}}